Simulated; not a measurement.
{"formula": "La6Zn5Ge", "space_group": "Cmmm", "property": "optical response and colour of a metal", "method": {"name": "r²SCAN", "program": "dft", "known_error": "In our tests on 21 metals, its reflectance near 633 nm missed the measured one by 4 percentage points in the median, but by 19 to 28 in copper, TiN and AuAl₂, and in an earlier test by 38 in VN."}, "notes": ["The spectrum is that of independent particles, without local fields or spin–orbit coupling. The free electrons' damping isn't calculated, but taken as 0.1 eV. The transitions between bands are smeared by 0.1 eV, and their lifetimes, which would smooth peaks and dips, are left out.", "A reflectance is a flat surface's at normal incidence, and the colour is that of its mirror reflection in daylight. They and ε are means over polarisations. The film is free-standing and has that mean ε, and the sunlight is AM1.5G. The sphere is far smaller than the wavelength, and a value for a range is a mean over photon energy.", "r²SCAN misplaces the f levels of La, so the transitions from or to them are unreliable.", "The lowest plasmon is taken as the first energy at which ε₁ rises through zero with an ε₂ under 2, or under 5 if that zero is sharp. The strongest peak of energy loss can lie far higher. Over 8 eV ε₁ often grazes zero, so the plasmon can be many eV wide, and another zero could have counted. Its energy hasn't been tested against measurement."], "values": {"unscreened_plasma_energy_of_free_electrons_eV": 2.71, "least_unscreened_plasma_energy_over_polarisations_eV": 2.43, "polarisation_of_plasmon_and_onset": "along c", "lowest_plasmon_eV": 12.08, "interband_onset_eV": null, "reflectance_percent": {"450 nm": 55, "550 nm": 60, "633 nm": 61, "650 nm": 61}, "permittivity_at_633_nm": {"ε1": -6.5, "ε2": 22}, "interband_ε2": {"0.5 eV": 61, "0.75 eV": 34, "1 eV": 38, "1.25 eV": 37, "1.5 eV": 31, "2 eV": 21, "3 eV": 11, "5 eV": 5.4}, "plasmonic_quality_−ε1/ε2_at_633_nm": 0.3, "colour_CIELAB": {"L*": 82, "a*": -1, "b*": 4, "C*": 4}, "sunlight_absorbed_by_an_opaque_piece_percent": 39, "daylight_through_a_10_nm_film_percent": 24, "width_of_hyperbolic_range_eV": 0.0, "absorption_of_a_small_sphere_in_water_um2_per_um3": {"400 to 700 nm": 19, "700 to 1350 nm": 4.4}, "mean_interband_ε2_from_800_to_2500_nm": 38}, "structure": {"cell": {"a": 5.295, "b": 15.983, "c": 7.513}, "sites": [["La", "4k", 0, 0, 0.2599], ["La", "8n", 0, 0.3367, 0.2495], ["Zn", "2b", 0.5, 0, 0], ["Zn", "4i", 0, 0.1681, 0], ["Zn", "4j", 0, 0.1788, 0.5], ["Ge", "2c", 0.5, 0, 0.5]], "relaxed_in": "r²SCAN", "starting_structure": "a calculated one from the Alexandria database"}, "ground_state": {"method": "r²SCAN", "program": "dft", "energy_above_hull_meV_per_atom": 40, "magnetic_order": "none"}, "notes_on_the_results": {"notes": ["The free electrons' plasma energy is 2.71 eV (2.7 along a, 2.4 along b and 2.9 along c). The plasmon is given for light polarised along c, where the crystal conducts best. That polarisation's ε₁ first rises through zero at 0.66 eV, but with an ε₂ of 37 that is too damped to count as a plasmon. The lowest zero that is sharp, or has little loss, is the plasmon at 12.08 eV.", "Up to 8 eV, the mean ε₂ of the transitions between bands has a local peak of 7.3 at 5.4 eV. For light polarised along c, the ε₂ of the transitions between bands is already over 1 at 0.3 eV, the lowest energy that is looked at, so no onset is given. A clear window, in which it stays under 1 just above the plasmon, is looked for only where the plasmon lies under 5 eV.", "At 633 nm, depending on the polarisation, it reflects 60% along a, 62% along b and 62% along c, a contrast of 2 points.", "Between 0.5 and 5 eV, a small sphere of it in water absorbs with its most prominent peak at 4.93 eV, where its cross-section for each volume is 86 μm² per μm³ and ε is −2.0 + 5.6i for the polarisation that absorbs most. The sphere's plasmon needs ε₁ near −3.5 and a small ε₂.", "From 0.66 eV to 0.80 eV, ε₁ is negative for one polarisation and positive for another, and that is the widest of several such stretches. But to count as hyperbolic it has to be larger in size than ε₂ in both, and no such range is 0.05 eV wide. Within that stretch it comes nearest at 0.74 eV, where ε is −2.5 + 34i along a, −7.4 + 36i along b and 7.7 + 37i along c."]}, "run_times": {"this_property": ["r²SCAN single point with independent-particle optics (12 atoms, 192 k-points, 96-point k-mesh for the optics, 232 bands, k·p interpolation between the k-points): 5.3 min on 4 vCPUs (Intel Xeon)."]}}